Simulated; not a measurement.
{"formula": "KRhNp2S4", "space_group": "Cmcm", "property": "Bader charges", "method": {"name": "r²SCAN, with Bader's analysis of the density", "program": "our DFT code", "known_error": "In our tests on over 100 crystals, our DFT code's and VASP's mean charges of an element differed by 0.01 e in the median, and by about 0.3 e at most, in perchlorates, where our DFT code's match a calculation with all the electrons."}, "notes": ["Sites are numbered by element in the order of the structure's list, and are given only where an element's atoms differ by 0.05 e or more.", "A Bader charge is not an oxidation state: in a salt it's usually smaller, and in an alloy it also counts how the atoms share the space.", "Our own script averages the atoms' charges, and gives any maximum of the density on a bond between two like atoms of a non-metal or metalloid to those atoms.", "Electrons between the atoms, as in an electride, count as an atom's unless the density has a maximum there.", "The values leave out spin–orbit coupling.", "The remaining notes are on the crystal's structure and ground state.", "A partly filled 5f shell has several states in r²SCAN, and a calculation can end in one that is up to 0.1 eV per atom above the lowest, with another gap and another ranking of the magnetic orders. In our tests, r²SCAN's volumes for metals with moments on uranium, plutonium or americium ran from 6% too small to 15% too large.", "The ground state's moments on neptunium are the spins alone, without the orbital moments that spin–orbit coupling brings. The real moments on neptunium, and their order, may be quite different, and in many such metals they vanish.", "DFT can miss strong correlation in the 5f bands of neptunium, so the real states at the Fermi level may be quite different.", "r²SCAN can give a metal moments that are too large, or that the real one lacks, and can choose the wrong order."], "caution": "The crystal's structure or ground state is in some doubt; see the notes after the results.", "structure": {"cell": {"a": 3.886, "b": 14.009, "c": 13.775}, "sites": [["K", "4c", 0, 0.1064, 0.25], ["Rh", "4c", 0, 0.8387, 0.25], ["Np", "8f", 0, 0.3659, 0.0631], ["S", "4a", 0, 0, 0], ["S", "4c", 0, 0.4304, 0.25], ["S", "8f", 0, 0.2673, 0.6103]], "relaxed_in": "r²SCAN", "starting_structure": "a calculated one from the Alexandria database"}, "values": {"mean_charges_e": {"K": 0.82, "Rh": 0.02, "Np": 1.84, "S": -1.13}, "charges_of_unlike_sites_e": {"S1": -1.3, "S2": -0.9, "S3": -1.16}, "mean_basin_volumes_Å3": {"K": 20.2, "Rh": 19.1, "Np": 20.1, "S": 27.0}}, "ground_state": {"method": "r²SCAN", "program": "our DFT code", "energy_above_hull_meV_per_atom": 73, "magnetic_order": "antiferromagnetic", "kind_of_order_is_decided_in_this_method": false}, "notes_on_the_results": {"notes": ["The remaining notes are on the crystal's structure and ground state.", "The magnetic order is undecided, since the lowest states are too close to rank with confidence."]}, "run_times": {"this_property": ["Our DFT code, r²SCAN single point with Bader charges, with its SCF unconverged (32 atoms, 162 k-points, spin-polarised): 15 min on 16 vCPUs (Intel Xeon).", "Our DFT code, r²SCAN single point with Bader charges (32 atoms, 162 k-points, spin-polarised): 39 min on 16 vCPUs (Intel Xeon).", "Together these used 14 vCPU-hours."]}}